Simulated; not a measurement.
{"material": "amorphous Al₅₇Si₄₃ oxynitride with 49% N", "nominal_atomic_percent": {"Al": 23.97, "N": 28.39, "O": 29.55, "Si": 18.09}, "how_its_cells_were_made": "The learned potential PET-MAD-S 1.6 cooled 6 melts of about 101 atoms (starting temperature 4000 to 4400 K) at 87 to 97 K/ps, with its pressure corrected to DFT's, to 45% of their starting temperature, and then to 300 K in a few ps. VASP, in r²SCAN+rVV10 without spin, then relaxed each glass's atoms and volume at 0 K. Springs kept the hot anions from pairing. So fast a quench leaves more disorder than a real glass has, and the composition may really crystallise or unmix.", "cell": "Number 6 of 6. One cell's values scatter about the glass's.", "atoms_in_the_cell": {"Al": 24, "N": 28, "O": 30, "Si": 18}, "structure": {"method": "A learned potential's quench, last relaxed in r²SCAN+rVV10 by our DFT code.", "cubic_cell_side_angstrom": 10.447, "positions_angstrom": {"Al": [[3.47, 4.36, 6.21], [1.18, 2.25, 2.2], [1.35, 3.64, 8.04], [5.02, 8.24, 2.2], [7.97, 7.67, 1.86], [0.34, 8.63, 0.81], [2.1, 6.18, 9.52], [8.13, 0.01, 0.68], [9.06, 0.73, 3.65], [2.78, 1.27, 5.45], [0.55, 1.13, 9.95], [10.24, 5.93, 2.03], [3.52, 1.56, 10.39], [5.81, 6.89, 6.81], [9.79, 9.55, 8.56], [3.71, 8.79, 10.34], [8.93, 1.83, 8.21], [5.54, 6.37, 9.87], [9.39, 7.94, 4.68], [8.93, 6.6, 7.33], [4.81, 3.17, 3.92], [6.52, 4.47, 6.7], [3.48, 7.28, 4.85], [10.02, 3.75, 10.08]], "N": [[0.95, 1.53, 5.83], [9.0, 0.35, 7.01], [5.9, 7.51, 8.49], [2.45, 5.63, 5.13], [1.65, 6.64, 7.72], [0.62, 4.19, 6.43], [4.36, 0.05, 9.49], [6.55, 7.6, 2.9], [1.55, 5.85, 2.43], [0.76, 9.54, 7.34], [2.25, 7.64, 0.33], [5.03, 1.59, 3.05], [1.17, 8.69, 2.46], [2.65, 1.44, 1.5], [5.93, 4.43, 8.73], [10.08, 6.78, 5.88], [7.65, 2.93, 7.14], [7.44, 6.83, 0.16], [5.14, 7.66, 5.37], [10.18, 9.77, 4.61], [3.14, 3.71, 7.84], [7.74, 0.72, 2.36], [7.33, 0.92, 4.94], [7.75, 8.68, 5.36], [8.76, 8.05, 8.51], [6.92, 9.63, 10.02], [2.63, 0.22, 3.93], [1.15, 3.45, 3.67]], "O": [[9.02, 9.04, 1.26], [6.46, 3.53, 4.93], [9.29, 4.88, 0.87], [2.95, 8.86, 8.4], [3.86, 5.61, 9.65], [4.91, 7.63, 0.54], [5.66, 9.71, 3.81], [3.51, 0.54, 6.83], [3.82, 4.41, 3.19], [3.57, 7.49, 3.03], [6.38, 10.24, 7.36], [2.19, 1.15, 9.15], [8.36, 3.09, 9.61], [9.22, 6.98, 3.04], [6.37, 1.67, 9.15], [0.2, 0.86, 2.79], [9.2, 5.43, 8.76], [1.13, 4.62, 9.59], [0.1, 2.47, 8.61], [9.13, 0.65, 9.64], [4.12, 9.72, 1.65], [3.7, 2.83, 5.27], [4.24, 3.08, 10.27], [0.58, 9.79, 10.0], [4.97, 5.24, 6.42], [2.38, 8.31, 5.71], [0.26, 2.46, 0.69], [9.19, 2.64, 4.76], [10.18, 6.97, 0.46], [7.4, 5.97, 6.64]], "Si": [[0.4, 3.03, 5.19], [1.87, 8.26, 7.23], [6.0, 0.09, 8.95], [2.22, 7.39, 2.05], [1.1, 10.01, 3.49], [4.23, 4.1, 9.05], [1.02, 5.88, 6.23], [2.27, 4.8, 3.56], [6.95, 3.13, 8.83], [7.26, 8.12, 9.31], [3.63, 0.61, 2.58], [6.34, 8.29, 4.43], [8.94, 6.16, 10.17], [7.67, 2.51, 5.47], [6.4, 0.66, 3.4], [0.09, 0.09, 6.16], [3.12, 0.07, 8.27], [7.57, 10.15, 6.24]]}}, "density": {"method": "The volume that VASP's r²SCAN+rVV10 gave after the learned potential's quench.", "known_error": "It was 4% from the measured density (root mean square) in 45 oxide glasses and dense films.", "g_per_cm3": 2.95}, "thermal_conductivity": {"method": "Calculated by the harmonic theory of Allen and Feldman, in r²SCAN+rVV10 without spin, by our plane-wave PAW DFT code. That relaxed the cell's atoms again at its volume, to 0.003 eV/Å, and found its force constants by perturbation theory, at 500 eV and Γ. They were interpolated to 4×4×4 wavevectors, with the long-ranged forces of the Born charges. A mode's diffusivity sums its couplings to the others by the heat flux, and we gave that sum's delta function a Gaussian's standard deviation of 1.6 meV, which is four spacings of the lower half of the modes. The modes have Bose–Einstein statistics, and the structure is frozen at every temperature. Anharmonicity, the long free paths of sound waves, any electrons' heat and a film's interfaces are left out.", "known_error": "It usually reads low, and it failed its check on films. For about 55 bulk oxide glasses at room temperature, it gave a median 0.8 of the measured value, and 0.65 to 1.1 for eight in ten. About a quarter of those were measured as diffusivities, which we multiplied by our own heat capacities. For 19 oxide and nitride films the median was 0.8 too, but that range was 0.5 to 1.6, and it predicted the changes between one laboratory's films no better than assuming none. In–Zn and In–Ga–Zn oxides read 0.45 to 0.75, and no oxide of Hf or Zr could be checked. Other temperatures are nearly unchecked, and the cold values can be much lower still, as Si₃N₄'s was at 100 K.", "cautions": ["Some of these results are doubtful; see the notes after them."], "at_300_k_w_per_m_k": 1.3, "along_x_y_and_z_at_300_k_w_per_m_k": [1.36, 1.32, 1.23], "by_temperature_w_per_m_k": {"100 K": 0.496, "150 K": 0.788, "200 K": 1.01, "250 K": 1.18, "300 K": 1.3, "400 K": 1.47, "500 K": 1.56, "600 K": 1.63}, "notes_on_the_results": {"cautions": ["In this cell, halving or doubling the Gaussian changes the value at 100 K by 11%."]}}, "dielectric_response": {"method": "Perturbation theory in r²SCAN+rVV10 by our DFT code, on a shifted 2×2×2 mesh, with the ions' part from the harmonic modes at Γ. One soft mode can dominate that part in a cell.", "known_error": "These weren't themselves checked against measurements. In 356 oxide cells both constants were a median 2% above those of a method in VASP, whose static constant erred by about 25% against measured oxides. That one was 1.6 to 1.8 times too high for five of nine films with much La or Zr, and only 0.4 to 0.6 of the four highest measured constants, those of Nb₂O₅, SrTa₂O₆, LaLuO₃ and a bismuth borate.", "electronic_dielectric_constant": 3.29, "static_dielectric_constant": 10.0, "mean_born_charges_e": {"Al": 2.78, "N": -2.28, "O": -1.95, "Si": 3.09}}, "run_times": ["r²SCAN+rVV10 relaxation, perturbation theory with a field and Allen–Feldman sums in our DFT code (100 atoms): 320 s on 16 vCPUs (AMD EPYC)."]}